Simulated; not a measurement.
{"formula": "Y2ScSnC", "space_group": "P4/mmm", "property": "electric field gradients and quadrupole couplings", "method": {"name": "r²SCAN", "program": "dft", "known_error": "In our tests on 74 crystals, 83 quadrupole couplings of various elements lay typically 10% from the measured ones, and within 25% four times in five, though small ones can be far off."}, "notes": ["The gradients are for atoms at rest. Vzz is the tensor's principal value of largest size. A coupling is the size of eQVzz/h, for the isotope's tabulated quadrupole moment Q (Stone, IAEA, INDC(NDS)-0833, 2021).", "Spin–orbit coupling is left out, which can move the gradients at and beside Sn. In our tests it moved some heavy elements' by next to nothing, and Bi's in Bi₂Se₃ by over half."], "caution": "Some of these results are doubtful; see the notes after them.", "structure": {"cell": {"a": 4.881, "c": 4.569}, "sites": [["Y", "2e", 0, 0.5, 0.5], ["Sc", "1a", 0, 0, 0], ["Sn", "1c", 0.5, 0.5, 0], ["C", "1b", 0, 0, 0.5]], "relaxed_in": "r²SCAN", "starting_structure": "a calculated one from the Alexandria database"}, "values": {"sites": {"Y": {"Vzz_1e21_V_per_m2": -22.1, "asymmetry": 0.01}, "Sc": {"Vzz_1e21_V_per_m2": -12.6, "asymmetry": 0.0, "Vzz_axis": "along c (towards a neighbouring C)", "isotope": "45Sc", "quadrupole_coupling_size_MHz": 67.3, "highest_NQR_line_MHz": 14.4}, "Sn": {"Vzz_1e21_V_per_m2": -6.22, "asymmetry": 0.0}, "C": {"Vzz_1e21_V_per_m2": -0.14, "asymmetry": 0.0}}}, "ground_state": {"method": "r²SCAN", "program": "dft", "energy_above_hull_meV_per_atom": 19, "magnetic_order": "none"}, "notes_on_the_results": {"notes": ["At Y, Sn and C, a coarser mesh of k-points may change the gradient by up to a quarter, or by 0.04 × 10²¹ V/m² where it is small."]}, "run_times": {"this_property": ["r²SCAN single point with electric field gradients, 2 runs (5 atoms): 11 s (1,620 k-points) and 18 s (3,456 k-points) on 4 vCPUs (AMD EPYC)."]}}